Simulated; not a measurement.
{"formula": "LaBO3", "space_group": "Ama2", "property": "relaxed structure and formation energy", "method": {"name": "r²SCAN", "program": "dft", "known_error": "On oxides and halides in our tests, it missed measured formation enthalpies by 0.07 eV per atom and volumes by 1% on average. Its competing phases and elements may have used any of our builds. Put on one zero, their energies agreed within 0.13 meV per atom in nine of ten, but about one magnetic run in fifty ended in another state."}, "notes": ["A learned potential took the relaxation's first steps, and DFT finished it. No distortion of lower symmetry was looked for, except any that an order of spins or orbitals brings, so the crystal may be unstable against one.", "The hull is built from a list of measured and predicted phases of these elements, in the same method. Most of those were relaxed by a learned potential and then loosely by DFT, which in a few left the potential's cell as it was.", "A label such as O1 counts that element's sites, in the structure's order.", "The formation energy is relative to double hcp La, α-rhombohedral B and O₂ molecules.", "The gap in r²SCAN is typically 20 to 30% too narrow, by our tests."], "values": {"formation_energy_eV_per_atom": -3.261, "energy_above_hull_meV_per_atom": 82, "cohesive_energy_eV_per_atom": 6.99, "band_gap_eV": 4.7, "gap_is_direct": false, "least_direct_gap_eV": 5.05, "density_g_per_cm3": 4.76, "volume_Å3_per_atom": 13.79, "magnetic_order": "none", "dimensions_of_bonding": 3, "is_polar": true, "nearest_neighbours_Å": {"B–O": 1.37, "La–O": 2.36}, "neighbours": {"La": "8 O (6 at 2.36 to 2.53 and 2 at 2.88 Å) [distorted LaO₈ cube]", "B": "3 O (1 at 1.37 and 2 at 1.39 Å)", "O1": "1 B at 1.37 Å and 2 La at 2.36 Å", "O2": "1 B at 1.39 Å and 3 La (1 at 2.50, 1 at 2.53 and 1 at 2.88 Å)"}, "shortest_distances_of_other_pairs_Å": {"La–B": 3.07}, "lowest_mixture_of_other_formulas": [{"formula": "La4B6O15", "space_group": "C2/c", "share_of_atoms": 0.726, "formation_energy_eV_per_atom": -3.177, "structure_is_from": "the Materials Project"}, {"formula": "La26O27(BO3)8", "space_group": "P1", "share_of_atoms": 0.274, "formation_energy_eV_per_atom": -3.533, "structure_is_from": "the Materials Project"}], "energy_above_that_mixture_meV_per_atom": 14}, "measured": ["Measured on LaBO3 (high-temperature monoclinic, P21/m): density 5.06 g/cm³ (directly measured density).", "Measured on LaBO3 (high-temperature monoclinic, P21/m): density 5.12 g/cm³ (X-ray density).", "Measured on LaBO3 (Pnma): volume 12.52 Å³/atom (diffraction)."], "structure": {"cell": {"a": 8.984, "b": 6.925, "c": 4.432}, "sites": [["La", "4a", 0, 0, 0], ["B", "4b", 0.25, 0.1368, 0.4198], ["O", "4b", 0.25, 0.0669, 0.1298], ["O", "8c", 0.1115, 0.1699, 0.5474]], "relaxed_in": "r²SCAN", "before_relaxation": {"source": "a calculated one from the Alexandria database", "space_group": "Ama2", "cell": {"a": 8.97, "b": 6.985, "c": 4.48}, "sites": [["La", "4a", 0, 0, 0], ["B", "4b", 0.25, 0.1375, 0.4268], ["O", "4b", 0.25, 0.0655, 0.139], ["O", "8c", 0.1105, 0.1718, 0.5539]]}}, "notes_on_the_results": {"notes": ["Through its 8 O, La shares edges with 6 La and 2 B, and corners with 2 La and 4 B. Through its 3 O, B shares edges with 2 La, and corners with 4 La.", "The crystal lies 82 meV per atom above another structure of this formula, a measured one (COD 2208746) in space group Pnma. That structure has a formation energy of −3.343 eV per atom and 12.4 Å³ per atom, and is listed with 20 atoms in its primitive cell. On its own mesh of k-points, that structure's gap is 5.3 eV in r²SCAN.", "No moments survive from a start with parallel spins.", "The band gap is indirect, from the zone-boundary point k = (0, 1, 0) to Γ. The least direct gap lies at a point near k = (0, 0, 0.58). Here k is in the reciprocal axes of the conventional cell."]}, "run_times": {"relaxation_and_ground_state": ["The learned potential PET-MAD, first guess at the structure, which DFT may not use (10 atoms): 14 s on 4 vCPUs (Intel Xeon).", "r²SCAN single point, 2 runs (10 atoms): 11 s (64 k-points, spin-polarised) and 17 s (288 k-points) on 4 vCPUs (Intel Xeon).", "r²SCAN relaxation (10 atoms, 64 k-points, 6 steps): 14 s on 4 vCPUs (Intel Xeon).", "r²SCAN single point with band energies, 2 runs (10 atoms, 64 k-points): 12 s (bands at 28 k-points) and 17 s (bands at 90 k-points) on 4 vCPUs (Intel Xeon).", "Together these used 5.7 vCPU-minutes."]}}